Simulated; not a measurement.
{"material": "amorphous Y₂O₃ on 4H-SiC", "family": "amorphous insulators on GaN and silicon carbide", "design": {"channel": "4H-SiC", "host": "Y", "guest": null, "share": 0.3, "nitrogen": 0}, "what": "one periodic stack of amorphous Y₂O₃ and 4H-SiC(0001), with two interfaces", "formula": "Y36C120H24O66Si120", "method": "Quenched from the melt with the learned potential PET-MAD, and partly relaxed in r²SCAN with the channel's inner planes held. The barriers use this stack's line-up, HSE06 edges for the channel, and dielectric-dependent PBE0 edges for the vibrating glass. The channel is two mirrored halves, whose backs are capped with hydrogen and face each other across a gap.", "check_against_measurements": {"summary": "Barriers for holes were compared with 18 photoemission values from three groups, mostly of simple oxides on GaN. A change of insulator within one group's values was 0.63 eV off, against 1.03 eV for predicting no change, but among the metal oxides alone it was hardly better than predicting no change. Barriers for electrons failed the same check (1.6 eV off, no better than no change), and oxynitrides, the interface's own dipole and the other properties are unchecked.", "properties": {"barrier for holes": {"bar": "missed, with an error in a change of 0.63 eV, where 0.5 was allowed and predicting no change gives 1.03", "least_change_taken_as_resolved": "0.65 eV"}}, "failed": {"barrier for electrons": "an error in a change of 1.63 eV, against a bar of 0.50 and 1.60 for predicting no change"}}, "caveats": ["The hybrid's gaps of these glasses can miss those of real films by about 2 eV either way. Silica's is 9.9 eV against a measured 8.9 (Afanas'ev and Stesmans, 2000), and MgO's barriers on GaN are 2.3 eV for holes and 0.1 for electrons, against a measured 1.2 and 2.8 (Supardan and colleagues, 2019)."], "caution": "Some of these results are doubtful; see the notes after them.", "quench_ps": 13.8, "barriers_ev": {"electrons": -0.088, "holes": 2.412}, "r2scan_gap_at_one_k_point_ev": 1.098, "largest_force_left_ev_angstrom": 0.061, "structure_from_learned_potential": {"lattice_angstrom": [[9.228, 5.328, 0.0], [-9.228, 5.328, 0.0], [0.0, 0.0, 44.934]], "sites_fractional": [["Si", 0.0011, 0.503, 0.6105], ["Si", 0.165, 0.8356, 0.6097], ["Si", 0.9989, 0.9988, 0.6108], ["Si", 0.1708, 0.3381, 0.6088], ["Si", 0.3307, 0.6668, 0.6107], ["Si", 0.3336, 0.1684, 0.6067], ["Si", 0.5005, 0.5035, 0.6112], ["Si", 0.6668, 0.8369, 0.6109], ["Si", 0.4984, 0.0036, 0.611], ["Si", 0.6659, 0.3355, 0.6107], ["Si", 0.8346, 0.6648, 0.6092], ["Si", 0.8366, 0.1695, 0.6116], ["C", 0.1667, 0.669, 0.5956], ["C", 0.3337, 0.0014, 0.5952], ["C", 0.165, 0.1663, 0.5958], ["C", 0.3358, 0.504, 0.5953], ["C", 0.499, 0.8358, 0.597], ["C", 0.5007, 0.3369, 0.5958], ["C", 0.6676, 0.6694, 0.5965], ["C", 0.8341, 0.0023, 0.5963], ["C", 0.6678, 0.1682, 0.597], ["C", 0.8325, 0.4985, 0.5953], ["C", 0.9989, 0.8344, 0.5954], ["C", 0.0011, 0.3351, 0.5961], ["Si", 0.1666, 0.6668, 0.5541], ["Si", 0.3336, 0.0001, 0.5535], ["Si", 0.1661, 0.1662, 0.5537], ["Si", 0.334, 0.5012, 0.5539], ["Si", 0.4998, 0.8337, 0.5546], ["Si", 0.5002, 0.334, 0.5538], ["Si", 0.6666, 0.6672, 0.5544], ["Si", 0.8333, 0.0003, 0.5544], ["Si", 0.6672, 0.1669, 0.5546], ["Si", 0.8331, 0.4995, 0.5539], ["Si", 0.9995, 0.8334, 0.5539], ["Si", 0.9997, 0.3335, 0.5543], ["C", 0.1667, 0.5, 0.54], ["C", 0.3333, 0.8333, 0.54], ["C", 0.1667, 1.0, 0.54], ["C", 0.3333, 0.3333, 0.54], ["C", 0.5, 0.6667, 0.54], ["C", 0.5, 0.1667, 0.54], ["C", 0.6667, 0.5, 0.54], ["C", 0.8333, 0.8333, 0.54], ["C", 0.6667, 1.0, 0.54], ["C", 0.8333, 0.3333, 0.54], ["C", 0.0, 0.6667, 0.54], ["C", 0.0, 0.1667, 0.54], ["Si", 0.1667, 0.5, 0.4978], ["Si", 0.3333, 0.8333, 0.4978], ["Si", 0.1667, 1.0, 0.4978], ["Si", 0.3333, 0.3333, 0.4978], ["Si", 0.5, 0.6667, 0.4978], ["Si", 0.5, 0.1667, 0.4978], ["Si", 0.6667, 0.5, 0.4978], ["Si", 0.8333, 0.8333, 0.4978], ["Si", 0.6667, 1.0, 0.4978], ["Si", 0.8333, 0.3333, 0.4978], ["Si", 0.0, 0.6667, 0.4978], ["Si", 0.0, 0.1667, 0.4978], ["C", 0.1667, 0.6667, 0.4838], ["C", 0.3333, 0.0, 0.4838], ["C", 0.1667, 0.1667, 0.4838], ["C", 0.3333, 0.5, 0.4838], ["C", 0.5, 0.8333, 0.4838], ["C", 0.5, 0.3333, 0.4838], ["C", 0.6667, 0.6667, 0.4838], ["C", 0.8333, 0.0, 0.4838], ["C", 0.6667, 0.1667, 0.4838], ["C", 0.8333, 0.5, 0.4838], ["C", 0.0, 0.8333, 0.4838], ["C", 0.0, 0.3333, 0.4838], ["Si", 0.1667, 0.6667, 0.4418], ["Si", 0.3333, 0.0, 0.4418], ["Si", 0.1667, 0.1667, 0.4418], ["Si", 0.3333, 0.5, 0.4418], ["Si", 0.5, 0.8333, 0.4418], ["Si", 0.5, 0.3333, 0.4418], ["Si", 0.6667, 0.6667, 0.4418], ["Si", 0.8333, 0.0, 0.4418], ["Si", 0.6667, 0.1667, 0.4418], ["Si", 0.8333, 0.5, 0.4418], ["Si", 0.0, 0.8333, 0.4418], ["Si", 0.0, 0.3333, 0.4418], ["C", 1.0, 0.5, 0.4279], ["C", 0.1667, 0.8333, 0.4279], ["C", 0.0, 0.0, 0.4279], ["C", 0.1667, 0.3333, 0.4279], ["C", 0.3333, 0.6667, 0.4279], ["C", 0.3333, 0.1667, 0.4279], ["C", 0.5, 0.5, 0.4279], ["C", 0.6667, 0.8333, 0.4279], ["C", 0.5, 1.0, 0.4279], ["C", 0.6667, 0.3333, 0.4279], ["C", 0.8333, 0.6667, 0.4279], ["C", 0.8333, 0.1667, 0.4279], ["Si", 1.0, 0.5, 0.3857], ["Si", 0.1667, 0.8333, 0.3857], ["Si", 0.0, 0.0, 0.3857], ["Si", 0.1667, 0.3333, 0.3857], ["Si", 0.3333, 0.6667, 0.3857], ["Si", 0.3333, 0.1667, 0.3857], ["Si", 0.5, 0.5, 0.3857], ["Si", 0.6667, 0.8333, 0.3857], ["Si", 0.5, 1.0, 0.3857], ["Si", 0.6667, 0.3333, 0.3857], ["Si", 0.8333, 0.6667, 0.3857], ["Si", 0.8333, 0.1667, 0.3857], ["C", 0.1667, 0.6667, 0.3717], ["C", 0.3333, 0.0, 0.3717], ["C", 0.1667, 0.1667, 0.3717], ["C", 0.3333, 0.5, 0.3717], ["C", 0.5, 0.8333, 0.3717], ["C", 0.5, 0.3333, 0.3717], ["C", 0.6667, 0.6667, 0.3717], ["C", 0.8333, 0.0, 0.3717], ["C", 0.6667, 0.1667, 0.3717], ["C", 0.8333, 0.5, 0.3717], ["C", 0.0, 0.8333, 0.3717], ["C", 0.0, 0.3333, 0.3717], ["H", 0.1667, 0.6667, 0.3479], ["H", 0.3333, 0.0, 0.3479], ["H", 0.1667, 0.1667, 0.3479], ["H", 0.3333, 0.5, 0.3479], ["H", 0.5, 0.8333, 0.3479], ["H", 0.5, 0.3333, 0.3479], ["H", 0.6667, 0.6667, 0.3479], ["H", 0.8333, 0.0, 0.3479], ["H", 0.6667, 0.1667, 0.3479], ["H", 0.8333, 0.5, 0.3479], ["H", 0.0, 0.8333, 0.3479], ["H", 0.0, 0.3333, 0.3479], ["Si", 0.0014, 0.5039, 0.9993], ["Si", 0.1657, 0.8329, 0.9999], ["Si", 0.0022, 0.0025, 0.9999], ["Si", 0.1662, 0.3358, 0.0013], ["Si", 0.3331, 0.6662, 0.0005], ["Si", 0.3307, 0.1709, 0.9993], ["Si", 0.5021, 0.5047, 0.9994], ["Si", 0.6682, 0.838, 0.9993], ["Si", 0.4965, 0.0014, 0.9977], ["Si", 0.6628, 0.3354, 0.9984], ["Si", 0.8345, 0.6713, 0.9999], ["Si", 0.8353, 0.1707, 0.9995], ["C", 0.1676, 0.6683, 0.0142], ["C", 0.3327, 0.0025, 0.0128], ["C", 0.1655, 0.1686, 0.0145], ["C", 0.3349, 0.5015, 0.0143], ["C", 0.5, 0.8369, 0.0129], ["C", 0.4989, 0.3364, 0.0134], ["C", 0.6674, 0.6707, 0.0137], ["C", 0.8348, 0.0033, 0.0135], ["C", 0.6647, 0.1677, 0.0122], ["C", 0.8318, 0.5015, 0.013], ["C", 0.0011, 0.8356, 0.0141], ["C", 0.9995, 0.3365, 0.0141], ["Si", 0.1667, 0.6668, 0.056], ["Si", 0.3336, 0.0005, 0.0555], ["Si", 0.1664, 0.1668, 0.0562], ["Si", 0.3339, 0.5002, 0.0562], ["Si", 0.5001, 0.8345, 0.0555], ["Si", 0.5, 0.334, 0.0556], ["Si", 0.6667, 0.6673, 0.0558], ["Si", 0.8336, 0.0006, 0.0558], ["Si", 0.666, 0.1666, 0.0552], ["Si", 0.8328, 0.5, 0.0555], ["Si", 0.0002, 0.8337, 0.056], ["Si", 0.9996, 0.3338, 0.056], ["C", 0.1667, 0.5, 0.0699], ["C", 0.3333, 0.8333, 0.0699], ["C", 0.1667, 1.0, 0.0699], ["C", 0.3333, 0.3333, 0.0699], ["C", 0.5, 0.6667, 0.0699], ["C", 0.5, 0.1667, 0.0699], ["C", 0.6667, 0.5, 0.0699], ["C", 0.8333, 0.8333, 0.0699], ["C", 0.6667, 1.0, 0.0699], ["C", 0.8333, 0.3333, 0.0699], ["C", 0.0, 0.6667, 0.0699], ["C", 0.0, 0.1667, 0.0699], ["Si", 0.1667, 0.5, 0.1121], ["Si", 0.3333, 0.8333, 0.1121], ["Si", 0.1667, 1.0, 0.1121], ["Si", 0.3333, 0.3333, 0.1121], ["Si", 0.5, 0.6667, 0.1121], ["Si", 0.5, 0.1667, 0.1121], ["Si", 0.6667, 0.5, 0.1121], ["Si", 0.8333, 0.8333, 0.1121], ["Si", 0.6667, 1.0, 0.1121], ["Si", 0.8333, 0.3333, 0.1121], ["Si", 0.0, 0.6667, 0.1121], ["Si", 0.0, 0.1667, 0.1121], ["C", 0.1667, 0.6667, 0.1261], ["C", 0.3333, 0.0, 0.1261], ["C", 0.1667, 0.1667, 0.1261], ["C", 0.3333, 0.5, 0.1261], ["C", 0.5, 0.8333, 0.1261], ["C", 0.5, 0.3333, 0.1261], ["C", 0.6667, 0.6667, 0.1261], ["C", 0.8333, 0.0, 0.1261], ["C", 0.6667, 0.1667, 0.1261], ["C", 0.8333, 0.5, 0.1261], ["C", 0.0, 0.8333, 0.1261], ["C", 0.0, 0.3333, 0.1261], ["Si", 0.1667, 0.6667, 0.1681], ["Si", 0.3333, 0.0, 0.1681], ["Si", 0.1667, 0.1667, 0.1681], ["Si", 0.3333, 0.5, 0.1681], ["Si", 0.5, 0.8333, 0.1681], ["Si", 0.5, 0.3333, 0.1681], ["Si", 0.6667, 0.6667, 0.1681], ["Si", 0.8333, 0.0, 0.1681], ["Si", 0.6667, 0.1667, 0.1681], ["Si", 0.8333, 0.5, 0.1681], ["Si", 0.0, 0.8333, 0.1681], ["Si", 0.0, 0.3333, 0.1681], ["C", 1.0, 0.5, 0.182], ["C", 0.1667, 0.8333, 0.182], ["C", 0.0, 0.0, 0.182], ["C", 0.1667, 0.3333, 0.182], ["C", 0.3333, 0.6667, 0.182], ["C", 0.3333, 0.1667, 0.182], ["C", 0.5, 0.5, 0.182], ["C", 0.6667, 0.8333, 0.182], ["C", 0.5, 1.0, 0.182], ["C", 0.6667, 0.3333, 0.182], ["C", 0.8333, 0.6667, 0.182], ["C", 0.8333, 0.1667, 0.182], ["Si", 1.0, 0.5, 0.2241], ["Si", 0.1667, 0.8333, 0.2241], ["Si", 0.0, 0.0, 0.2241], ["Si", 0.1667, 0.3333, 0.2241], ["Si", 0.3333, 0.6667, 0.2241], ["Si", 0.3333, 0.1667, 0.2241], ["Si", 0.5, 0.5, 0.2241], ["Si", 0.6667, 0.8333, 0.2241], ["Si", 0.5, 1.0, 0.2241], ["Si", 0.6667, 0.3333, 0.2241], ["Si", 0.8333, 0.6667, 0.2241], ["Si", 0.8333, 0.1667, 0.2241], ["C", 0.1667, 0.6667, 0.2382], ["C", 0.3333, 0.0, 0.2382], ["C", 0.1667, 0.1667, 0.2382], ["C", 0.3333, 0.5, 0.2382], ["C", 0.5, 0.8333, 0.2382], ["C", 0.5, 0.3333, 0.2382], ["C", 0.6667, 0.6667, 0.2382], ["C", 0.8333, 0.0, 0.2382], ["C", 0.6667, 0.1667, 0.2382], ["C", 0.8333, 0.5, 0.2382], ["C", 0.0, 0.8333, 0.2382], ["C", 0.0, 0.3333, 0.2382], ["H", 0.1667, 0.6667, 0.262], ["H", 0.3333, 0.0, 0.262], ["H", 0.1667, 0.1667, 0.262], ["H", 0.3333, 0.5, 0.262], ["H", 0.5, 0.8333, 0.262], ["H", 0.5, 0.3333, 0.262], ["H", 0.6667, 0.6667, 0.262], ["H", 0.8333, 0.0, 0.262], ["H", 0.6667, 0.1667, 0.262], ["H", 0.8333, 0.5, 0.262], ["H", 0.0, 0.8333, 0.262], ["H", 0.0, 0.3333, 0.262], ["O", 0.8722, 0.428, 0.7516], ["O", 0.6535, 0.1969, 0.9111], ["Y", 0.4986, 0.7623, 0.7443], ["Y", 0.887, 0.0119, 0.7519], ["O", 0.4949, 0.767, 0.7991], ["Y", 0.0755, 0.4313, 0.8709], ["O", 0.1661, 0.3367, 0.9649], ["O", 0.0043, 0.8725, 0.8553], ["O", 0.3661, 0.5378, 0.7297], ["O", 0.6569, 0.2095, 0.8083], ["O", 0.7671, 0.6185, 0.703], ["Y", 0.6501, 0.2325, 0.7483], ["O", 0.5117, 0.827, 0.9101], ["O", 0.8428, 0.1665, 0.6482], ["Y", 0.1051, 0.5106, 0.7392], ["O", 0.8414, 0.173, 0.9628], ["O", 0.4914, 0.0122, 0.6475], ["O", 0.6563, 0.3367, 0.6467], ["O", 0.6723, 0.8469, 0.6474], ["O", 0.4823, 0.8179, 0.6991], ["Y", 0.5962, 0.6115, 0.8021], ["Y", 0.3022, 0.7822, 0.9304], ["O", 0.0033, 0.5083, 0.9633], ["Y", 0.826, 0.6373, 0.748], ["Y", 0.0179, 0.8482, 0.9323], ["O", 0.0018, 0.23, 0.8465], ["O", 0.8781, 0.0029, 0.8034], ["O", 0.8388, 0.6843, 0.9633], ["Y", 0.4608, 0.2576, 0.8038], ["O", 0.3074, 0.2731, 0.6944], ["Y", 0.8383, 0.4132, 0.9317], ["O", 0.3271, 0.1769, 0.9633], ["O", 0.4973, 0.5023, 0.6469], ["O", 0.5062, 0.5514, 0.8974], ["O", 0.8397, 0.6581, 0.6452], ["Y", 0.0369, 0.1931, 0.6775], ["Y", 0.2392, 0.926, 0.7477], ["O", 0.6976, 0.7474, 0.7593], ["O", 0.4451, 0.1773, 0.8726], ["O", 0.6781, 0.0231, 0.8554], ["Y", 0.8184, 0.8063, 0.6747], ["O", 0.6522, 0.3315, 0.9618], ["Y", 0.4627, 0.7173, 0.8681], ["Y", 0.0157, 0.8936, 0.8056], ["O", 0.1712, 0.8498, 0.6449], ["O", 0.1057, 0.3933, 0.7003], ["Y", 0.3423, 0.5018, 0.6785], ["Y", 0.4423, 0.1514, 0.9287], ["Y", 0.6812, 0.0152, 0.9302], ["Y", 0.6719, 0.2224, 0.8631], ["Y", 0.3792, 0.3549, 0.867], ["O", 0.6495, 0.4371, 0.7735], ["Y", 0.1514, 0.3088, 0.8086], ["Y", 0.8021, 0.6316, 0.8592], ["Y", 0.6735, 0.6805, 0.9322], ["O", 0.8709, 0.4487, 0.8541], ["Y", 0.8521, 0.4453, 0.8028], ["O", 0.9984, 0.5079, 0.6461], ["Y", 0.2555, 0.7812, 0.6796], ["O", 0.3216, 0.9862, 0.7028], ["O", 0.6799, 0.0345, 0.7563], ["O", 0.5089, 0.5188, 0.9625], ["O", 0.0109, 0.0042, 0.9632], ["O", 0.8504, 0.0033, 0.7025], ["O", 0.6466, 0.2236, 0.7005], ["O", 0.1818, 0.3392, 0.6444], ["O", 0.941, 0.3041, 0.907], ["O", 0.3832, 0.4099, 0.7893], ["Y", 0.3173, 0.3212, 0.7427], ["O", 0.3314, 0.6567, 0.9642], ["O", 0.2234, 0.9012, 0.8021], ["O", 0.3214, 0.8056, 0.8516], ["O", 0.2377, 0.9386, 0.9085], ["O", 0.4874, 0.9972, 0.9596], ["O", 0.591, 0.4441, 0.8374], ["O", 0.8633, 0.9606, 0.9096], ["O", 0.0117, 0.8847, 0.7547], ["O", 0.2961, 0.4937, 0.8447], ["O", 0.8429, 0.6354, 0.9072], ["O", 0.1614, 0.8243, 0.9634], ["Y", 0.8412, 0.4853, 0.6779], ["Y", 0.2526, 0.9661, 0.8589], ["O", 0.4061, 0.1623, 0.7577], ["O", 0.0644, 0.6534, 0.71], ["O", 0.3228, 0.6591, 0.6468], ["Y", 0.4391, 0.1808, 0.6758], ["Y", 0.0252, 0.1805, 0.9323], ["Y", 0.3243, 0.4855, 0.9328], ["O", 0.8639, 0.6601, 0.8059], ["O", 0.6719, 0.8441, 0.9628], ["O", 0.6842, 0.7521, 0.8464], ["O", 0.0851, 0.4905, 0.7974], ["Y", 0.2677, 0.7154, 0.8062], ["O", 0.2203, 0.2882, 0.9035], ["O", 0.2399, 0.593, 0.902], ["O", 0.283, 0.7454, 0.7561], ["Y", 0.8738, 0.9987, 0.8603], ["Y", 0.6656, 0.9956, 0.8064], ["Y", 0.6532, 0.0185, 0.6803], ["O", 0.2485, 0.1705, 0.8292], ["O", 0.9965, 0.9973, 0.6472], ["O", 0.0957, 0.2252, 0.7598]]}, "structure_after_r2scan": {"lattice_angstrom": [[9.228, 5.328, 0.0], [-9.228, 5.328, 0.0], [0.0, 0.0, 44.934]], "sites_fractional": [["Si", 0.0015, 0.5002, 0.6107], ["Si", 0.1637, 0.8327, 0.6101], ["Si", 0.9965, 0.9943, 0.6106], ["Si", 0.1708, 0.3363, 0.6092], ["Si", 0.3304, 0.664, 0.6111], ["Si", 0.332, 0.1664, 0.601], ["Si", 0.501, 0.5037, 0.6115], ["Si", 0.6663, 0.8341, 0.6109], ["Si", 0.4997, 0.0009, 0.611], ["Si", 0.6665, 0.3322, 0.611], ["Si", 0.8347, 0.6621, 0.6092], ["Si", 0.8346, 0.1665, 0.6112], ["C", 0.1668, 0.6674, 0.5961], ["C", 0.3336, 0.9996, 0.5956], ["C", 0.1634, 0.1639, 0.5958], ["C", 0.3353, 0.5015, 0.5957], ["C", 0.4985, 0.8332, 0.5973], ["C", 0.5003, 0.3348, 0.5964], ["C", 0.6681, 0.6675, 0.5966], ["C", 0.8333, 0.0, 0.5964], ["C", 0.667, 0.166, 0.597], ["C", 0.8322, 0.4959, 0.5957], ["C", 0.9989, 0.8319, 0.5956], ["C", 0.0012, 0.3326, 0.5965], ["Si", 0.1662, 0.6663, 0.5543], ["Si", 0.3335, 0.9991, 0.553], ["Si", 0.165, 0.1658, 0.553], ["Si", 0.3338, 0.5012, 0.5541], ["Si", 0.5, 0.8333, 0.5547], ["Si", 0.5008, 0.3344, 0.5532], ["Si", 0.6667, 0.6673, 0.5545], ["Si", 0.8329, 0.9995, 0.5544], ["Si", 0.6675, 0.1665, 0.5545], ["Si", 0.8334, 0.4988, 0.5541], ["Si", 0.9991, 0.8325, 0.5539], ["Si", 1.0, 0.3335, 0.5544], ["C", 0.1667, 0.5, 0.54], ["C", 0.3333, 0.8333, 0.54], ["C", 0.1667, 1.0, 0.54], ["C", 0.3333, 0.3333, 0.54], ["C", 0.5, 0.6667, 0.54], ["C", 0.5, 0.1667, 0.54], ["C", 0.6667, 0.5, 0.54], ["C", 0.8333, 0.8333, 0.54], ["C", 0.6667, 1.0, 0.54], ["C", 0.8333, 0.3333, 0.54], ["C", 0.0, 0.6667, 0.54], ["C", 0.0, 0.1667, 0.54], ["Si", 0.1667, 0.5, 0.4978], ["Si", 0.3333, 0.8333, 0.4978], ["Si", 0.1667, 1.0, 0.4978], ["Si", 0.3333, 0.3333, 0.4978], ["Si", 0.5, 0.6667, 0.4978], ["Si", 0.5, 0.1667, 0.4978], ["Si", 0.6667, 0.5, 0.4978], ["Si", 0.8333, 0.8333, 0.4978], ["Si", 0.6667, 1.0, 0.4978], ["Si", 0.8333, 0.3333, 0.4978], ["Si", 0.0, 0.6667, 0.4978], ["Si", 0.0, 0.1667, 0.4978], ["C", 0.1667, 0.6667, 0.4838], ["C", 0.3333, 0.0, 0.4838], ["C", 0.1667, 0.1667, 0.4838], ["C", 0.3333, 0.5, 0.4838], ["C", 0.5, 0.8333, 0.4838], ["C", 0.5, 0.3333, 0.4838], ["C", 0.6667, 0.6667, 0.4838], ["C", 0.8333, 0.0, 0.4838], ["C", 0.6667, 0.1667, 0.4838], ["C", 0.8333, 0.5, 0.4838], ["C", 0.0, 0.8333, 0.4838], ["C", 0.0, 0.3333, 0.4838], ["Si", 0.1667, 0.6667, 0.4418], ["Si", 0.3333, 0.0, 0.4418], ["Si", 0.1667, 0.1667, 0.4418], ["Si", 0.3333, 0.5, 0.4418], ["Si", 0.5, 0.8333, 0.4418], ["Si", 0.5, 0.3333, 0.4418], ["Si", 0.6667, 0.6667, 0.4418], ["Si", 0.8333, 0.0, 0.4418], ["Si", 0.6667, 0.1667, 0.4418], ["Si", 0.8333, 0.5, 0.4418], ["Si", 0.0, 0.8333, 0.4418], ["Si", 0.0, 0.3333, 0.4418], ["C", 1.0, 0.5, 0.4279], ["C", 0.1667, 0.8333, 0.4279], ["C", 0.0, 0.0, 0.4279], ["C", 0.1667, 0.3333, 0.4279], ["C", 0.3333, 0.6667, 0.4279], ["C", 0.3333, 0.1667, 0.4279], ["C", 0.5, 0.5, 0.4279], ["C", 0.6667, 0.8333, 0.4279], ["C", 0.5, 1.0, 0.4279], ["C", 0.6667, 0.3333, 0.4279], ["C", 0.8333, 0.6667, 0.4279], ["C", 0.8333, 0.1667, 0.4279], ["Si", 1.0, 0.5, 0.3857], ["Si", 0.1667, 0.8333, 0.3857], ["Si", 0.0, 0.0, 0.3857], ["Si", 0.1667, 0.3333, 0.3857], ["Si", 0.3333, 0.6667, 0.3857], ["Si", 0.3333, 0.1667, 0.3857], ["Si", 0.5, 0.5, 0.3857], ["Si", 0.6667, 0.8333, 0.3857], ["Si", 0.5, 1.0, 0.3857], ["Si", 0.6667, 0.3333, 0.3857], ["Si", 0.8333, 0.6667, 0.3857], ["Si", 0.8333, 0.1667, 0.3857], ["C", 0.1667, 0.6667, 0.3717], ["C", 0.3333, 0.0, 0.3717], ["C", 0.1667, 0.1667, 0.3717], ["C", 0.3333, 0.5, 0.3717], ["C", 0.5, 0.8333, 0.3717], ["C", 0.5, 0.3333, 0.3717], ["C", 0.6667, 0.6667, 0.3717], ["C", 0.8333, 0.0, 0.3717], ["C", 0.6667, 0.1667, 0.3717], ["C", 0.8333, 0.5, 0.3717], ["C", 0.0, 0.8333, 0.3717], ["C", 0.0, 0.3333, 0.3717], ["H", 0.1667, 0.6667, 0.3479], ["H", 0.3333, 0.0, 0.3479], ["H", 0.1667, 0.1667, 0.3479], ["H", 0.3333, 0.5, 0.3479], ["H", 0.5, 0.8333, 0.3479], ["H", 0.5, 0.3333, 0.3479], ["H", 0.6667, 0.6667, 0.3479], ["H", 0.8333, 0.0, 0.3479], ["H", 0.6667, 0.1667, 0.3479], ["H", 0.8333, 0.5, 0.3479], ["H", 0.0, 0.8333, 0.3479], ["H", 0.0, 0.3333, 0.3479], ["Si", 0.0009, 0.5011, 0.9996], ["Si", 0.1659, 0.8305, 0.0004], ["Si", 0.0022, 0.9998, 0.0004], ["Si", 0.1659, 0.3332, 0.0016], ["Si", 0.3325, 0.6635, 0.0009], ["Si", 0.3307, 0.1686, 0.9996], ["Si", 0.5017, 0.5022, 0.9999], ["Si", 0.668, 0.835, 1.0], ["Si", 0.4965, 0.9982, 0.9983], ["Si", 0.6628, 0.3327, 0.9987], ["Si", 0.8342, 0.6689, 0.0003], ["Si", 0.8351, 0.1675, 0.9999], ["C", 0.1671, 0.6658, 0.0144], ["C", 0.3328, 0.0005, 0.013], ["C", 0.1657, 0.1666, 0.0146], ["C", 0.3344, 0.499, 0.0145], ["C", 0.4997, 0.8341, 0.0132], ["C", 0.4992, 0.3343, 0.0135], ["C", 0.6673, 0.6682, 0.014], ["C", 0.8348, 0.0008, 0.0138], ["C", 0.6649, 0.1654, 0.0124], ["C", 0.8317, 0.4994, 0.013], ["C", 0.0012, 0.8333, 0.0143], ["C", 0.9993, 0.3342, 0.0142], ["Si", 0.1664, 0.6663, 0.0561], ["Si", 0.3335, 0.0001, 0.0555], ["Si", 0.1665, 0.1664, 0.0562], ["Si", 0.3337, 0.4996, 0.0562], ["Si", 0.4999, 0.8339, 0.0556], ["Si", 0.4999, 0.3337, 0.0557], ["Si", 0.6667, 0.6668, 0.0559], ["Si", 0.8337, 0.0001, 0.0558], ["Si", 0.666, 0.1662, 0.0553], ["Si", 0.8327, 0.4996, 0.0555], ["Si", 0.0002, 0.8333, 0.0561], ["Si", 0.9996, 0.3334, 0.056], ["C", 0.1667, 0.5, 0.0699], ["C", 0.3333, 0.8333, 0.0699], ["C", 0.1667, 1.0, 0.0699], ["C", 0.3333, 0.3333, 0.0699], ["C", 0.5, 0.6667, 0.0699], ["C", 0.5, 0.1667, 0.0699], ["C", 0.6667, 0.5, 0.0699], ["C", 0.8333, 0.8333, 0.0699], ["C", 0.6667, 1.0, 0.0699], ["C", 0.8333, 0.3333, 0.0699], ["C", 0.0, 0.6667, 0.0699], ["C", 0.0, 0.1667, 0.0699], ["Si", 0.1667, 0.5, 0.1121], ["Si", 0.3333, 0.8333, 0.1121], ["Si", 0.1667, 1.0, 0.1121], ["Si", 0.3333, 0.3333, 0.1121], ["Si", 0.5, 0.6667, 0.1121], ["Si", 0.5, 0.1667, 0.1121], ["Si", 0.6667, 0.5, 0.1121], ["Si", 0.8333, 0.8333, 0.1121], ["Si", 0.6667, 1.0, 0.1121], ["Si", 0.8333, 0.3333, 0.1121], ["Si", 0.0, 0.6667, 0.1121], ["Si", 0.0, 0.1667, 0.1121], ["C", 0.1667, 0.6667, 0.1261], ["C", 0.3333, 0.0, 0.1261], ["C", 0.1667, 0.1667, 0.1261], ["C", 0.3333, 0.5, 0.1261], ["C", 0.5, 0.8333, 0.1261], ["C", 0.5, 0.3333, 0.1261], ["C", 0.6667, 0.6667, 0.1261], ["C", 0.8333, 0.0, 0.1261], ["C", 0.6667, 0.1667, 0.1261], ["C", 0.8333, 0.5, 0.1261], ["C", 0.0, 0.8333, 0.1261], ["C", 0.0, 0.3333, 0.1261], ["Si", 0.1667, 0.6667, 0.1681], ["Si", 0.3333, 0.0, 0.1681], ["Si", 0.1667, 0.1667, 0.1681], ["Si", 0.3333, 0.5, 0.1681], ["Si", 0.5, 0.8333, 0.1681], ["Si", 0.5, 0.3333, 0.1681], ["Si", 0.6667, 0.6667, 0.1681], ["Si", 0.8333, 0.0, 0.1681], ["Si", 0.6667, 0.1667, 0.1681], ["Si", 0.8333, 0.5, 0.1681], ["Si", 0.0, 0.8333, 0.1681], ["Si", 0.0, 0.3333, 0.1681], ["C", 1.0, 0.5, 0.182], ["C", 0.1667, 0.8333, 0.182], ["C", 0.0, 0.0, 0.182], ["C", 0.1667, 0.3333, 0.182], ["C", 0.3333, 0.6667, 0.182], ["C", 0.3333, 0.1667, 0.182], ["C", 0.5, 0.5, 0.182], ["C", 0.6667, 0.8333, 0.182], ["C", 0.5, 1.0, 0.182], ["C", 0.6667, 0.3333, 0.182], ["C", 0.8333, 0.6667, 0.182], ["C", 0.8333, 0.1667, 0.182], ["Si", 1.0, 0.5, 0.2241], ["Si", 0.1667, 0.8333, 0.2241], ["Si", 0.0, 0.0, 0.2241], ["Si", 0.1667, 0.3333, 0.2241], ["Si", 0.3333, 0.6667, 0.2241], ["Si", 0.3333, 0.1667, 0.2241], ["Si", 0.5, 0.5, 0.2241], ["Si", 0.6667, 0.8333, 0.2241], ["Si", 0.5, 1.0, 0.2241], ["Si", 0.6667, 0.3333, 0.2241], ["Si", 0.8333, 0.6667, 0.2241], ["Si", 0.8333, 0.1667, 0.2241], ["C", 0.1667, 0.6667, 0.2382], ["C", 0.3333, 0.0, 0.2382], ["C", 0.1667, 0.1667, 0.2382], ["C", 0.3333, 0.5, 0.2382], ["C", 0.5, 0.8333, 0.2382], ["C", 0.5, 0.3333, 0.2382], ["C", 0.6667, 0.6667, 0.2382], ["C", 0.8333, 0.0, 0.2382], ["C", 0.6667, 0.1667, 0.2382], ["C", 0.8333, 0.5, 0.2382], ["C", 0.0, 0.8333, 0.2382], ["C", 0.0, 0.3333, 0.2382], ["H", 0.1667, 0.6667, 0.262], ["H", 0.3333, 0.0, 0.262], ["H", 0.1667, 0.1667, 0.262], ["H", 0.3333, 0.5, 0.262], ["H", 0.5, 0.8333, 0.262], ["H", 0.5, 0.3333, 0.262], ["H", 0.6667, 0.6667, 0.262], ["H", 0.8333, 0.0, 0.262], ["H", 0.6667, 0.1667, 0.262], ["H", 0.8333, 0.5, 0.262], ["H", 0.0, 0.8333, 0.262], ["H", 0.0, 0.3333, 0.262], ["O", 0.8736, 0.4175, 0.7528], ["O", 0.6531, 0.1866, 0.9118], ["Y", 0.4963, 0.7519, 0.7452], ["Y", 0.8842, 0.9954, 0.7524], ["O", 0.4925, 0.754, 0.7998], ["Y", 0.0765, 0.4168, 0.8719], ["O", 0.1654, 0.3323, 0.9651], ["O", 0.0059, 0.8636, 0.8558], ["O", 0.3607, 0.529, 0.7308], ["O", 0.657, 0.1972, 0.8089], ["O", 0.7713, 0.6145, 0.7036], ["Y", 0.6525, 0.221, 0.7496], ["O", 0.5131, 0.8103, 0.9118], ["O", 0.8358, 0.1618, 0.6481], ["Y", 0.1061, 0.5014, 0.7395], ["O", 0.8408, 0.1671, 0.9631], ["O", 0.4903, 0.0075, 0.6477], ["O", 0.6546, 0.3313, 0.6472], ["O", 0.6716, 0.8424, 0.6476], ["O", 0.4778, 0.8064, 0.7], ["Y", 0.5956, 0.6013, 0.8031], ["Y", 0.302, 0.7766, 0.931], ["O", 0.0016, 0.5031, 0.9634], ["Y", 0.8245, 0.6257, 0.7489], ["Y", 0.0175, 0.8416, 0.9331], ["O", 0.0026, 0.2162, 0.8469], ["O", 0.8733, 0.9856, 0.8039], ["O", 0.8382, 0.682, 0.9637], ["Y", 0.4637, 0.2503, 0.8043], ["O", 0.3388, 0.2816, 0.6953], ["Y", 0.8375, 0.4054, 0.932], ["O", 0.3271, 0.1732, 0.9635], ["O", 0.5024, 0.5051, 0.6472], ["O", 0.5045, 0.5398, 0.8982], ["O", 0.8428, 0.6545, 0.6453], ["Y", 0.0188, 0.1836, 0.6757], ["Y", 0.2417, 0.9187, 0.7489], ["O", 0.697, 0.736, 0.7602], ["O", 0.4481, 0.1712, 0.8738], ["O", 0.6771, 0.0097, 0.8565], ["Y", 0.8165, 0.7983, 0.6745], ["O", 0.652, 0.3264, 0.962], ["Y", 0.464, 0.7092, 0.8689], ["Y", 0.017, 0.8832, 0.8062], ["O", 0.1731, 0.8503, 0.6455], ["O", 0.1077, 0.3709, 0.703], ["Y", 0.3426, 0.4903, 0.6789], ["Y", 0.4443, 0.1455, 0.93], ["Y", 0.6812, 0.0066, 0.9311], ["Y", 0.6742, 0.211, 0.8642], ["Y", 0.38, 0.3467, 0.8679], ["O", 0.6529, 0.4277, 0.775], ["Y", 0.154, 0.298, 0.8093], ["Y", 0.8047, 0.6219, 0.8598], ["Y", 0.6728, 0.6767, 0.9326], ["O", 0.8706, 0.4368, 0.8549], ["Y", 0.8533, 0.4335, 0.8038], ["O", 0.0013, 0.5013, 0.6465], ["Y", 0.2529, 0.7715, 0.6793], ["O", 0.3206, 0.9753, 0.7037], ["O", 0.6783, 0.0205, 0.7576], ["O", 0.5082, 0.5157, 0.963], ["O", 0.011, 0.9994, 0.9638], ["O", 0.8453, 0.9925, 0.7026], ["O", 0.6479, 0.2082, 0.7018], ["O", 0.1826, 0.3296, 0.645], ["O", 0.9367, 0.2912, 0.9072], ["O", 0.3846, 0.4004, 0.7893], ["Y", 0.315, 0.3118, 0.7429], ["O", 0.3299, 0.6523, 0.9647], ["O", 0.2255, 0.8924, 0.8027], ["O", 0.3265, 0.8012, 0.8519], ["O", 0.239, 0.9326, 0.9088], ["O", 0.4878, 0.9915, 0.9601], ["O", 0.591, 0.436, 0.838], ["O", 0.8622, 0.9495, 0.9103], ["O", 0.0106, 0.8684, 0.7553], ["O", 0.2975, 0.4846, 0.8454], ["O", 0.8428, 0.6259, 0.9077], ["O", 0.1625, 0.8204, 0.9638], ["Y", 0.8432, 0.4837, 0.6772], ["Y", 0.2557, 0.9604, 0.8596], ["O", 0.4102, 0.1528, 0.7584], ["O", 0.0623, 0.6348, 0.7088], ["O", 0.3224, 0.6526, 0.6474], ["Y", 0.4505, 0.1727, 0.6782], ["Y", 0.0251, 0.1736, 0.9332], ["Y", 0.3241, 0.4817, 0.9334], ["O", 0.8695, 0.6498, 0.807], ["O", 0.6721, 0.8397, 0.9635], ["O", 0.6849, 0.7415, 0.8474], ["O", 0.0861, 0.4782, 0.798], ["Y", 0.2664, 0.704, 0.8071], ["O", 0.2161, 0.2847, 0.9034], ["O", 0.2356, 0.5857, 0.9026], ["O", 0.2806, 0.7357, 0.757], ["Y", 0.8739, 0.9866, 0.8612], ["Y", 0.6641, 0.9818, 0.8074], ["Y", 0.6473, 0.0021, 0.6802], ["O", 0.253, 0.1634, 0.8301], ["O", 0.9934, 0.9923, 0.6472], ["O", 0.096, 0.2014, 0.7619]]}, "definitions": "The barrier for holes is the channel's valence edge less the insulator's, and that for electrons is the insulator's conduction edge less the channel's. By our own rule, the glass's valence edge passes over one filled level for every 20 anions, which in oxides usually puts it 0.2 to 0.7 eV under the highest, and with nitrogen can put it further. Its conduction edge passes over up to as many empty levels that are spread over fewer than ten atoms.", "notes_on_the_results": {"known_limit": "Against 12 measured cases on GaN and SiC, ten of this method's conduction edges were within about 0.8 eV, as often high as low. MgO's was about 3 eV too low, and that of an oxide of Al and Ti 1.5 eV too high. So a change in the barrier for electrons between insulators was no better than predicting none. "}, "run_times": ["r²SCAN and HSE06 on the channel's crystal (8 atoms): 8 s on 16 vCPUs (Intel Xeon).", "melt, quench and vibrations of the glass with PET-MAD, 6 runs (100 atoms): 794 to 1,457 s each on 4 vCPUs (AMD EPYC, Intel Xeon).", "r²SCAN relaxation of the glass in the DFT code, 6 runs (100 atoms): 71 to 793 s each on 16 vCPUs (AMD EPYC, Intel Xeon).", "levels of the glass in the DFT code, once with HSE06 and twice with dielectric-dependent PBE0, 6 runs (100 atoms): 268 to 374 s each on 16 vCPUs (AMD EPYC, Intel Xeon).", "melt and quench of the insulator on the channel with PET-MAD, 10 runs (270 atoms): 804 to 2,612 s each on 16 vCPUs (AMD EPYC, Intel Xeon).", "r²SCAN relaxation of the stack in the DFT code, 10 runs (366 atoms): 204 to 384 s each on 16 vCPUs (AMD EPYC, Intel Xeon)."]}